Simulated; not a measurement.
{"property": "formation energy and charge levels of a defect in a 2D semiconductor or insulator", "host": "monolayer HfS₂ (1T)", "formula": "HfS2", "defect": "F on a site of S beside a vacancy on a site of S in the same plane of atoms", "symbol": "F_S–v_S", "series": ["Atoms on a site of S, beside a vacancy on a site of S in the same plane of atoms, in monolayer HfS₂, with what is put in changing", "Monolayers with F on the site of an anion beside a vacancy on the site of an anion in the same plane of atoms, with the host changing"], "method": "Plane-wave PAW DFT in our DFT code, on a free-standing monolayer that repeats only in its plane, with no symmetry and no vibrations. r²SCAN+rVV10 made 67 rough relaxations in a cell of 36 sites at one k-point, from different sites, remade bonds, random moves and net spins, and from the lowest neutral shapes among 120 relaxations in a learned potential. The search had no starts from the learned potential PET-MAD. In 3,051 other cases its starts gave a neutral form over 0.1 eV (4% of a typical gap) below the other first starts' in 1.0%, and such a form of another defect in 2.4%. That test covered only neutral states. r²SCAN+rVV10 relaxed the lowest few at each charge in the main cell of 108 sites at Γ, and HSE06, which has no dispersion here, relaxed the lowest few of those, and each charge's shape at the next. r²SCAN+rVV10 also tried HSE06's lowest. rev-vdW-DF2 relaxed only r²SCAN+rVV10's lowest, or failing that HSE06's. Each of these three functionals has its own lattice, which is held. Forces were brought under 0.025 eV/Å. The charges from −2 to +2 were tried. The screened hybrid is a single point on HSE06's structure. It is r²SCAN with a share of exact exchange that follows the sheet's calculated screening, from 10% at short range to 100% at long range. Spin–orbit coupling is only in the values that name it, which are single points with any moment along the normal. Each listed charge's lowest state in the main cell was tested by our DFT code's search for lower electronic states. A charged cell is corrected to a lone defect by our own form of the dielectric-slab correction (after Komsa and others, Phys. Rev. X 4, 031044), with r²SCAN+rVV10's static polarisabilities and the far atoms' potentials. The large cell has 192 sites.", "lab_check_and_known_error": "This kind missed its lab check for levels, sites and ionisation energies, and passed it for the type of doping. The levels were measured by tunnelling in Mo and W dichalcogenides on substrates, while these sheets are free, and are themselves uncertain by 0.1 to 0.35 eV. With spin–orbit shifts added, HSE06's one-electron levels missed 21 measured depths by 0.30 eV on average (14% of the gap, against a mark of 10%), mostly by being shallower, and ordered 87% of clearly different pairs rightly. Its charge transition levels missed 12 by 0.29 eV (15%), the screened hybrid's by 0.27 (14%), and both ordered only 55% rightly. HSE06 had the measured type of doping in 24 of 26 cases, and the site, shape or spin in 10 of 14, some of them measured on thicker crystals, and two hosts' ionisation energies missed by 3% on average. Before doubtful measurements were set aside those were 25 of 29, 10 of 15 and, for three hosts, 6%. No formation energy was checked against a measurement. In r²SCAN+rVV10, and mostly in Mo and W dichalcogenides, a cell about twice as large moved formation energies and levels by 0.02 eV on average (under 1% of the mean energy or gap), though a shallow carrier's can move by 0.2. In that functional VASP repeated 49 formation energies to 0.02 eV on average (0.7% of their mean size), and 99 levels to under 0.01 eV (0.3% of the gap). In 59 cases from across this kind, a search with three times the starts found an HSE06 state that was over 0.1 eV lower (4% of a typical gap) at 10 of 195 charges, by up to 0.85 eV, though at none in a Mo or W dichalcogenide.", "definitions": "A defect counts as named while its guests stay near their sites and no other atom leaves its own by most of a bond. Other defects of the same atoms, such as swaps, weren't searched in full. Charge transition levels are thermodynamic, between the lowest shapes and spins found at each charge, and include the weakly screened energy of charging a sheet in vacuum. Of the band gaps, only the screened hybrid's and G₀W₀'s have that energy too, so a level just beyond another method's edge (a negative depth) can be inside a free sheet's gap. The screened hybrid's depths can be a few tenths of an eV too large, as its gap is mostly wider than G₀W₀'s and lacks spin–orbit coupling. A substrate or a dielectric would narrow the gap, and make donors and acceptors shallower. A carrier spreads over the cell if its mean weight on the outer half of the atoms is over 60% of that on all. A charge that is only such a carrier isn't counted, and a method that doesn't hold a charge has no value for its levels. A defect that is positive at mid-gap acts as a donor, and one that is negative as an acceptor, while a neutral one may still be a deep trap. There two charges are given where a level lies within 0.1 eV, and a neutral defect's spread carrier counts as given up. The screening length is 2π times the in-plane polarisability. One-electron levels are Kohn–Sham eigenvalues above that method's valence band, aligned by the far atoms with no charge correction. They're among the ten bands on either side of the last filled one, less those that spread over the cell. Without spin or spin–orbit coupling each holds two electrons. HSE06's solid reservoirs have r²SCAN+rVV10's cells, which are scaled to its own minimum unless they hold layers, chains or molecules. In a limit that is rich in one of the host's elements, the monolayer sets the other's, and no further compound is considered. A method in which the monolayer is unstable against its elements has no such limits. Heights count from the bent sheet, and nearest atoms are in Å from the defect's middle, with z along the normal. Moments are Hirshfeld's. A small v is a vacancy.", "notes": ["F_S–v_S(+1) is counted, in r²SCAN+rVV10 and the runs that start from it, with a net spin of 0 μB.", "F_S–v_S(+1) has another spin within 0.05 eV in HSE06, so its spin is undecided.", "F_S–v_S(0) is counted, in r²SCAN+rVV10 and the runs that start from it, with a net spin of 1 μB.", "F_S–v_S(0) has another spin within 0.05 eV in HSE06, so its spin is undecided.", "At the charge -1, r²SCAN+rVV10 didn't hold a further electron at the defect.", "At the charge -2, r²SCAN+rVV10 didn't hold a further electron at the defect.", "The charge +3 wasn't tried, and may be stable too."], "host_values": {"lattice_constants_Å": {"HSE06": [3.649], "r²SCAN+rVV10": [3.633], "rev-vdW-DF2": [3.629]}, "bonds_in_HSE06_Å": {"Hf–S": [2.55]}, "band_gap_eV": {"HSE06": 2.18, "screened hybrid": 3.05, "r²SCAN+rVV10": 1.63, "rev-vdW-DF2": 1.22, "r²SCAN+rVV10 with spin–orbit coupling": 1.56, "G₀W₀ from r²SCAN, on HSE06's structure": 3.04}, "valence_band_from_the_vacuum_eV": {"HSE06": -7.06, "screened hybrid": -7.5, "r²SCAN+rVV10": -6.71, "rev-vdW-DF2": -6.52, "r²SCAN+rVV10 with spin–orbit coupling": -6.64}, "static_screening_length_in_r²SCAN+rVV10_Å": 101.8, "carriers_trapped_by_the_perfect_sheet": {"about": "In the same cells and methods, the sheet with no defect was searched for a pair of holes or of electrons that traps itself, from joined atoms and broken bonds, and in HSE06 for a single carrier, from a few distortions. A positive depth means that they are lower trapped than in the band, and a negative one that the state is metastable. No barrier to trapping was calculated, and none of this was checked against a measurement.", "states": [{"carriers": "two holes", "structure_in_HSE06": "Of the host's atoms, these have drawn together: S–S from 3.65 to 2.09 Å. Of the host's atoms, these have drawn apart: Hf–S from 2.55 to 3.66 Å (×2). The sheet bends by 0.2 Å across the cell.", "transition": "(+2/0)", "above_the_valence_band_eV": {"HSE06": -0.27, "screened hybrid": 0.06, "r²SCAN+rVV10": -0.7}}]}, "formation_energy_eV_per_formula_unit": {"HSE06": -5.32, "r²SCAN+rVV10": -5.21, "rev-vdW-DF2": -4.72}}, "formation_energy_when_neutral_eV": {"caution": "Some of these results are doubtful; see the notes after them.", "from F₂ gas and α-S": {"HSE06": 2.57, "r²SCAN+rVV10": 2.12, "rev-vdW-DF2": 1.39, "r²SCAN+rVV10 in the large cell": 2.27}, "on the two limits": "They are lower bounds, since a guest's own compounds with the host's elements may form first, which can raise them by several eV.", "Hf-rich, with F from F₂ gas": {"HSE06": -2.75, "r²SCAN+rVV10": -3.09, "rev-vdW-DF2": -3.32}, "S-rich, with F from F₂ gas": {"HSE06": 2.57, "r²SCAN+rVV10": 2.12, "rev-vdW-DF2": 1.39}, "notes_on_the_results": {"caution": ["A carrier spreads over the cell, so this value depends on the cell's size. In r²SCAN+rVV10 it moves by +0.27 eV from Γ to the zone's boundary. At the charge 0, r²SCAN+rVV10 has another shape or spin than HSE06, and rev-vdW-DF2 starts from that."]}}, "energy_to_part_it_into_its_two_neutral_defects_eV": {"HSE06": -0.2, "r²SCAN+rVV10": -0.22, "rev-vdW-DF2": -0.2}, "charge_with_the_Fermi_level_at_mid_gap": {"HSE06": "+2", "screened hybrid": "+2", "r²SCAN+rVV10": "+2", "rev-vdW-DF2": "+2 or +1"}, "charges_stable_within_the_gap": {"HSE06": [2, 1, 0], "screened hybrid": [2, 1, 0]}, "charge_transition_levels": [{"transition": "(+2/+1)", "caution": "Some of these results are doubtful; see the notes after them.", "from_the_vacuum_eV": {"HSE06": -5.48, "screened hybrid": -5.47, "r²SCAN+rVV10": -5.65, "rev-vdW-DF2": -5.86, "r²SCAN+rVV10 with spin–orbit coupling": -5.65, "r²SCAN+rVV10 in the large cell": -5.63}, "above_the_valence_band_eV": {"HSE06": 1.57, "screened hybrid": 2.03, "r²SCAN+rVV10": 1.06, "rev-vdW-DF2": 0.66, "r²SCAN+rVV10 with spin–orbit coupling": 1.0, "r²SCAN+rVV10 in the large cell": 1.07}, "below_the_conduction_band_eV": {"HSE06": 0.61, "screened hybrid": 1.03, "r²SCAN+rVV10": 0.57, "rev-vdW-DF2": 0.57, "r²SCAN+rVV10 with spin–orbit coupling": 0.57, "r²SCAN+rVV10 in the large cell": 0.55}, "notes_on_the_results": {"caution": ["A carrier spreads over the cell, so this is a shallow, band-like level whose depth is mostly set by the cell's size, above all in the screened hybrid. In r²SCAN+rVV10 it moves by +0.08 eV from Γ to the zone's boundary. At the charge +1, r²SCAN+rVV10 has another shape or spin than HSE06, and rev-vdW-DF2 starts from that."]}}, {"transition": "(+1/0)", "caution": "Some of these results are doubtful; see the notes after them.", "from_the_vacuum_eV": {"HSE06": -5.15, "screened hybrid": -5.13, "r²SCAN+rVV10": -5.3, "rev-vdW-DF2": -5.5, "r²SCAN+rVV10 with spin–orbit coupling": -5.29, "r²SCAN+rVV10 in the large cell": -5.3}, "above_the_valence_band_eV": {"HSE06": 1.91, "screened hybrid": 2.36, "r²SCAN+rVV10": 1.41, "rev-vdW-DF2": 1.02, "r²SCAN+rVV10 with spin–orbit coupling": 1.35, "r²SCAN+rVV10 in the large cell": 1.41}, "below_the_conduction_band_eV": {"HSE06": 0.27, "screened hybrid": 0.69, "r²SCAN+rVV10": 0.22, "rev-vdW-DF2": 0.21, "r²SCAN+rVV10 with spin–orbit coupling": 0.21, "r²SCAN+rVV10 in the large cell": 0.21}, "notes_on_the_results": {"caution": ["A carrier spreads over the cell, so this is a shallow, band-like level whose depth is mostly set by the cell's size, above all in the screened hybrid. In r²SCAN+rVV10 it moves by +0.01 eV from Γ to the zone's boundary. At the charge +1, r²SCAN+rVV10 has another shape or spin than HSE06, and rev-vdW-DF2 starts from that. At the charge 0, r²SCAN+rVV10 has another shape or spin than HSE06, and rev-vdW-DF2 starts from that."]}}], "agreement_of_the_methods": "HSE06, r²SCAN+rVV10 and rev-vdW-DF2 agree on the sign of the formation energy from the elements, and span 1.18 eV, or 46% of the largest. HSE06, screened hybrid, r²SCAN+rVV10 and rev-vdW-DF2 agree on its charge at mid-gap, though a level lies close to there. From the vacuum, the 4 functionals' (+2/+1) levels span 0.39 eV, or 18% of HSE06's gap. From the vacuum, the 4 functionals' (+1/0) levels span 0.37 eV, or 17% of HSE06's gap.", "states": [{"charge": 2, "method": "HSE06", "net_spin_μB": 1, "structure": "One F lies 0.67 Å inwards and 0.38 Å sideways from a site of S, with 2 Hf at 2.13 and 2.21 Å. From it, that site's other neighbours are 1 Hf at 2.87 Å. A site of S is empty, and around it Hf–Hf is 4.21 (×2) and 4.33 Å, against 3.65 Å in the perfect sheet. The two sites are 3.65 Å apart, in one plane of atoms. The sheet bends by 0.3 Å across the cell.", "Bader_charges_e": ["F -0.82"], "electrons_spread_over_the_cell": 1, "one_electron_levels_in_the_gap_eV": {"HSE06": [], "r²SCAN+rVV10 with spin–orbit coupling": []}, "charge_correction_eV": 1.95, "nearest_atoms": ["F 0.75 -1.68 0.52", "Hf -0.83 -0.81 -0.62", "Hf 1.07 -3.73 -0.25", "Hf 3.11 -0.32 -0.39", "Hf 1.36 2.91 -0.41", "Hf -2.85 2.88 -0.47", "S -0.85 -2.80 -1.87", "S 1.00 0.65 -1.50", "S 2.88 -2.52 -1.61", "S -2.41 -1.44 1.14", "S -0.73 -4.57 1.27", "S -4.28 1.71 1.19", "S 4.61 -1.42 1.25", "S -2.58 4.71 1.20", "S 2.83 -4.56 1.28", "S 1.08 4.72 1.24", "S 2.84 1.65 1.17", "S -0.73 3.71 -1.55", "S -2.55 0.64 -1.65"], "next_states_found": [{"higher_by_eV": {"HSE06": 0.0}, "net_spin_μB": 1, "structure": "One F lies 0.74 Å inwards and 0.08 Å sideways from a site of S, with 3 Hf at 2.25, 2.36 and 2.39 Å. A site of S is empty, and around it Hf–Hf is 3.86 and 3.88 (×2) Å, against 3.65 Å in the perfect sheet. The two sites are 3.65 Å apart, in one plane of atoms. The sheet bends by 0.3 Å across the cell."}]}, {"charge": 1, "method": "HSE06", "net_spin_μB": 2, "structure": "One F lies 0.66 Å inwards and 0.39 Å sideways from a site of S, with 2 Hf at 2.13 and 2.21 Å. From it, that site's other neighbours are 1 Hf at 2.89 Å. A site of S is empty, and around it Hf–Hf is 4.21 (×2) and 4.34 Å, against 3.65 Å in the perfect sheet. The two sites are 3.65 Å apart, in one plane of atoms. The sheet bends by 0.2 Å across the cell.", "largest_moments_μB": ["Hf 0.08", "Hf 0.07", "Hf 0.07", "Hf 0.07", "Hf 0.06", "Hf 0.06", "Hf 0.06"], "Bader_charges_e": ["F -0.82"], "electrons_spread_over_the_cell": 2, "one_electron_levels_in_the_gap_eV": {"HSE06": [], "r²SCAN+rVV10 with spin–orbit coupling": []}, "charge_correction_eV": 0.54, "nearest_atoms": ["F 0.75 -1.69 0.57", "Hf -0.83 -0.81 -0.57", "Hf 1.07 -3.73 -0.22", "Hf 3.12 -0.31 -0.35", "Hf 1.36 2.92 -0.37", "Hf -2.84 2.88 -0.44", "S -0.84 -2.79 -1.84", "S 1.00 0.65 -1.45", "S 2.88 -2.51 -1.57", "S -2.41 -1.44 1.18", "S -0.73 -4.58 1.29", "S -4.28 1.72 1.21", "S 4.62 -1.41 1.28", "S -2.58 4.72 1.22", "S 2.83 -4.57 1.31", "S 1.08 4.74 1.28", "S -0.72 3.71 -1.53", "S 2.85 1.66 1.20", "S -2.54 0.64 -1.62"], "next_states_found": [{"higher_by_eV": {"HSE06": 0.0}, "net_spin_μB": 0, "structure": "One F lies 0.67 Å inwards and 0.37 Å sideways from a site of S, with 2 Hf at 2.13 and 2.22 Å. From it, that site's other neighbours are 1 Hf at 2.86 Å. A site of S is empty, and around it Hf–Hf is 4.21 (×2) and 4.33 Å, against 3.65 Å in the perfect sheet. The two sites are 3.65 Å apart, in one plane of atoms. The sheet bends by 0.3 Å across the cell."}, {"higher_by_eV": {"HSE06": 0.02}, "net_spin_μB": 0, "structure": "One F lies 0.72 Å inwards and 0.05 Å sideways from a site of S, with 3 Hf at 2.28 and 2.37 (×2) Å. A site of S is empty, and around it Hf–Hf is 3.54 (×2) and 3.56 Å, against 3.65 Å in the perfect sheet. The two sites are 3.66 Å apart, in one plane of atoms. The sheet bends by 0.2 Å across the cell."}]}, {"charge": 0, "method": "HSE06", "net_spin_μB": 3, "structure": "One F lies 0.65 Å inwards and 0.39 Å sideways from a site of S, with 2 Hf at 2.13 and 2.21 Å. From it, that site's other neighbours are 1 Hf at 2.91 Å. A site of S is empty, and around it Hf–Hf is 4.21 (×2) and 4.33 Å, against 3.65 Å in the perfect sheet. The two sites are 3.65 Å apart, in one plane of atoms. The sheet bends by 0.2 Å across the cell.", "largest_moments_μB": ["Hf 0.13", "Hf 0.10", "Hf 0.10", "Hf 0.09", "Hf 0.09", "Hf 0.08", "Hf 0.08"], "Bader_charges_e": ["F -0.82"], "electrons_spread_over_the_cell": 3, "one_electron_levels_in_the_gap_eV": {"HSE06": [], "r²SCAN+rVV10 with spin–orbit coupling": []}, "nearest_atoms": ["F 0.75 -1.69 0.57", "Hf -0.83 -0.81 -0.55", "Hf 1.07 -3.72 -0.23", "Hf 3.13 -0.30 -0.36", "Hf -2.84 2.88 -0.42", "Hf 1.37 2.91 -0.38", "S -0.85 -2.79 -1.83", "S 1.00 0.64 -1.46", "S 2.87 -2.51 -1.58", "S -2.41 -1.44 1.20", "S -0.72 -4.59 1.30", "S -4.28 1.72 1.23", "S -2.58 4.72 1.23", "S 4.63 -1.41 1.27", "S 2.84 -4.57 1.30", "S 1.09 4.74 1.27", "S -0.73 3.71 -1.53", "S 2.86 1.66 1.20", "S -2.55 0.64 -1.60"], "next_states_found": [{"higher_by_eV": {"HSE06": 0.01}, "net_spin_μB": 1, "structure": "One F lies 0.66 Å inwards and 0.39 Å sideways from a site of S, with 2 Hf at 2.13 and 2.21 Å. From it, that site's other neighbours are 1 Hf at 2.89 Å. A site of S is empty, and around it Hf–Hf is 4.21 (×2) and 4.35 Å, against 3.65 Å in the perfect sheet. The two sites are 3.65 Å apart, in one plane of atoms. The sheet bends by 0.2 Å across the cell."}, {"higher_by_eV": {"HSE06": 0.04}, "net_spin_μB": 3, "structure": "One F lies 0.72 Å inwards and 0.09 Å sideways from a site of S, with 3 Hf at 2.24, 2.37 and 2.40 Å. A site of S is empty, and around it Hf–Hf is 3.87 (×2) and 3.88 Å, against 3.65 Å in the perfect sheet. The two sites are 3.65 Å apart, in one plane of atoms. The sheet bends by 0.3 Å across the cell."}]}], "lowest_neutral_shapes_of_the_search": [{"method": "r²SCAN+rVV10, roughly, in the small cell", "above_the_lowest_eV": 0.0, "net_spin_μB": 1, "structure": "One F lies 0.64 Å inwards and 0.40 Å sideways from a site of S, with 2 Hf at 2.16 and 2.19 Å. From it, that site's other neighbours are 1 Hf at 2.85 Å. A site of S is empty, and around it Hf–Hf is 4.18, 4.24 and 4.33 Å, against 3.63 Å in the perfect sheet. The two sites are 3.63 Å apart, in one plane of atoms."}, {"method": "r²SCAN+rVV10, roughly, in the small cell", "above_the_lowest_eV": 0.14, "net_spin_μB": 3, "structure": "One F lies 0.70 Å inwards and 0.08 Å sideways from a site of S, with 3 Hf at 2.25, 2.36 and 2.38 Å. A site of S is empty, and around it Hf–Hf is 3.89 and 3.94 (×2) Å, against 3.63 Å in the perfect sheet. The two sites are 3.64 Å apart, in one plane of atoms."}, {"method": "r²SCAN+rVV10, roughly, in the small cell", "above_the_lowest_eV": 0.21, "net_spin_μB": 1, "structure": "One F lies 0.56 Å inwards and 0.27 Å sideways from a site of S, with 2 Hf at 2.19 Å. From it, that site's other neighbours are 1 Hf at 2.95 Å. A site of S is empty, and around it Hf–Hf is 3.46, 3.60 and 3.65 Å, against 3.63 Å in the perfect sheet. The two sites are 3.63 Å apart, in one plane of atoms."}, {"method": "r²SCAN+rVV10, roughly, in the small cell", "above_the_lowest_eV": 0.22, "net_spin_μB": 1, "structure": "One F lies 0.64 Å inwards and 0.11 Å sideways from a site of S, with 3 Hf at 2.22, 2.25 and 2.65 Å. A site of S is empty, and around it Hf–Hf is 3.52, 3.60 and 3.64 Å, against 3.63 Å in the perfect sheet. The two sites are 3.64 Å apart, in one plane of atoms."}], "run_times": ["r²SCAN+rVV10 single point in our DFT code (36 atoms): 14 s on 4 vCPUs (AMD EPYC).", "r²SCAN+rVV10 rough relaxations of the search, up to eight in turn, in our DFT code, 15 runs (35 atoms): 139 to 1,099 s each on 4 vCPUs (AMD EPYC 9755).", "relaxations with a learned potential, and not DFT (35 atoms): 3 s on one shared H100.", "r²SCAN+rVV10 single point in our DFT code, 5 runs (107 to 108 atoms): 45 to 279 s each on 16 vCPUs (AMD EPYC, AMD EPYC 9755).", "r²SCAN+rVV10 relaxation in our DFT code, 16 runs (107 atoms): 166 to 921 s each on 16 vCPUs (AMD EPYC 9755, Intel Xeon 6975P-C).", "HSE06 single point in our DFT code (108 atoms): 14 s on one H200.", "HSE06 relaxation in our DFT code, 9 runs (107 atoms): 15 to 38 s each on one H100.", "HSE06 search for a lower electronic state in our DFT code, 7 runs (107 atoms): 50 to 160 s each on one H100.", "r²SCAN+rVV10 search for a lower electronic state in our DFT code, 5 runs (107 atoms): 579 to 1,151 s each on 16 vCPUs (AMD EPYC 9755).", "screened hybrid single point in our DFT code (108 atoms): 819 s on 16 vCPUs (AMD EPYC).", "screened hybrid single point with a search for a lower electronic state in our DFT code, 3 runs (107 atoms): 214 to 262 s each on one H100.", "rev-vdW-DF2 single point in our DFT code (108 atoms): 36 s on 16 vCPUs (AMD EPYC).", "rev-vdW-DF2 relaxation with a search for a lower electronic state in our DFT code, 3 runs (107 atoms): 217 to 553 s each on 16 vCPUs (AMD EPYC 9755, Intel Xeon 6975P-C).", "r²SCAN+rVV10 spin–orbit single point in our DFT code (108 atoms): 107 s on 32 vCPUs (AMD EPYC).", "r²SCAN+rVV10 spin–orbit single point with a search for a lower electronic state in our DFT code, 3 runs (107 atoms): 25 to 55 s each on one H100.", "r²SCAN+rVV10 single point in our DFT code (192 atoms): 12 s on one H200.", "r²SCAN+rVV10 relaxation in our DFT code, 3 runs (191 atoms): 20 to 47 s each on one H100."]}